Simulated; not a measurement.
{"formula": "Li4PdCd", "space_group": "Cmcm", "property": "Bader charges", "method": {"name": "r²SCAN, with Bader's analysis of the density", "program": "our DFT code", "known_error": "In our tests on over 100 crystals, our DFT code's and VASP's mean charges of an element differed by 0.01 e in the median, and by about 0.3 e at most, in perchlorates, where our DFT code's match a calculation with all the electrons."}, "notes": ["A Bader charge is not an oxidation state: in a salt it's usually smaller, and in an alloy it also counts how the atoms share the space.", "Our own script averages the atoms' charges, and gives any maximum of the density on a bond between two like atoms of a non-metal or metalloid to those atoms.", "Electrons between the atoms, as in an electride, count as an atom's unless the density has a maximum there."], "structure": {"cell": {"a": 5.509, "b": 15.46, "c": 4.44}, "sites": [["Li", "8g", 0.2298, 0.0419, 0.25], ["Li", "8g", 0.2437, 0.208, 0.25], ["Pd", "4c", 0, 0.8737, 0.25], ["Cd", "4c", 0, 0.3781, 0.25]], "relaxed_in": "r²SCAN", "starting_structure": "a calculated one from the Alexandria database"}, "values": {"mean_charges_e": {"Li": 0.84, "Pd": -2.04, "Cd": -1.33}, "mean_basin_volumes_Å3": {"Li": 3.8, "Pd": 40.2, "Cd": 38.9}}, "ground_state": {"method": "r²SCAN", "program": "our DFT code", "energy_above_hull_meV_per_atom": 6, "magnetic_order": "none"}, "run_times": {"this_property": ["Our DFT code, r²SCAN single point with Bader charges (12 atoms, 480 k-points): 15 s on 16 vCPUs (Intel Xeon)."]}}